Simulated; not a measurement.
{"formula": "Tl2Co3AcF12", "space_group": "R-3", "property": "relaxed structure and formation energy", "method": {"name": "r²SCAN+U (U = 2.3 eV on Co)", "program": "our DFT code", "known_error": "On oxides and halides with a U in our tests, it missed measured formation enthalpies by 0.03 eV per atom and volumes by 1% on average."}, "notes": ["A learned potential took the relaxation's first steps, and DFT finished it. No distortion of lower symmetry was looked for, except any that an order of spins or orbitals brings, so the crystal may be unstable against one.", "The values with spin–orbit coupling rest on a further run, with no atom moved and the spins started along c. All the others leave it out. In our tests on six compounds, our DFT code and VASP differed by 0.01 eV per atom on average in the coupling's effect on the formation energy.", "The hull is built from a list of measured and predicted phases of these elements, in the same method. Most of those were relaxed by a learned potential and then loosely by DFT, which in a few left the potential's cell as it was.", "The energies of the metals with a U, and of O₂, F₂ and Cl₂, each have a shift that is fitted to measured formation enthalpies.", "In our tests on fluorides of Cr and Co, the method favoured the metal's higher valence by about 0.2 eV per metal atom, which bears on the energy above the hull.", "The states at the Fermi level are averaged over about 0.1 eV.", "A label such as F1 counts that element's sites, in the structure's order.", "The formation energy is relative to hcp Tl, Co's fitted energy, fcc Ac and F₂'s fitted energy.", "Our list of phases has no other structure of this formula, so none was compared.", "Actinium has no stable isotope, so this crystal is radioactive.", "r²SCAN+U can choose the wrong magnetic order, or give one to a crystal that really has none.", "With a U, an order of the d orbitals can distort a crystal far more than it really does."], "caution": "Some of these results are doubtful; see the notes after them.", "values": {"formation_energy_eV_per_atom": -2.707, "energy_above_hull_meV_per_atom": 54, "band_gap_eV": 0.0, "states_at_fermi_level_per_eV_per_atom": 0.25, "unenhanced_sommerfeld_coefficient_mJ_per_K2_per_mol_of_atoms": 0.59, "density_g_per_cm3": 6.3, "volume_Å3_per_atom": 15.24, "magnetic_order": "ferromagnetic", "kind_of_order_is_decided_in_this_method": false, "net_moment_μB_per_formula_unit": 10.0, "formation_energy_with_spin_orbit_eV_per_atom": -2.684, "band_gap_with_spin_orbit_eV": 0.0, "states_at_fermi_level_with_spin_orbit_per_eV_per_atom": 0.25, "dimensions_of_bonding": 3, "is_polar": false, "nearest_neighbours_Å": {"Co–F": 1.96, "Tl–F": 2.57, "Ac–F": 2.59}, "neighbours": {"Tl": "3 F at 2.57 Å [TlF₃ trigonal pyramid]", "Co": "6 F (2 at 1.96, 2 at 2.00 and 2 at 2.02 Å) [CoF₆ octahedron, angles 82 to 98°]", "Ac": "12 F (6 at 2.59 and 6 at 2.77 Å) [distorted AcF₁₂ icosahedron]", "F1": "1 Co at 1.96 Å, 1 Tl at 2.57 Å and 1 Ac at 2.59 Å", "F2": "2 Co at 2.00 and 2.02 Å (142° apart) and 1 Ac at 2.77 Å"}, "shortest_distances_of_other_pairs_Å": {"Co–Ac": 3.51, "Tl–Tl": 3.71, "Co–Co": 3.8}, "lowest_mixture_of_other_formulas": [{"formula": "CoF2", "space_group": "P4_2/mnm", "share_of_atoms": 0.417, "formation_energy_eV_per_atom": -2.363, "structure_is_from": "the Materials Project"}, {"formula": "AcF3", "space_group": "P6_3cm", "share_of_atoms": 0.222, "formation_energy_eV_per_atom": -4.593, "structure_is_by_analogy": true}, {"formula": "Tl3F5", "space_group": "Pnma", "share_of_atoms": 0.222, "formation_energy_eV_per_atom": -2.02, "structure_is_from": "Alexandria"}, {"formula": "TlCoF3", "space_group": "Pm-3m", "share_of_atoms": 0.139, "formation_energy_eV_per_atom": -2.211, "structure_is_from": "the Materials Project"}], "energy_above_that_mixture_meV_per_atom": 54}, "structure": {"cell": {"a": 7.599, "c": 16.454}, "sites": [["Tl", "6c", 0, 0, 0.3874], ["Co", "9d", 0.5, 0, 0.5], ["Ac", "3a", 0, 0, 0], ["F", "18f", 0.0402, 0.5173, 0.3821], ["F", "18f", 0.0951, 0.5489, 0.8056]], "relaxed_in": "r²SCAN+U (U = 2.3 eV on Co)", "before_relaxation": {"source": "a calculated one from the Alexandria database", "space_group": "R-3m", "cell": {"a": 7.703, "c": 16.631}, "sites": [["Tl", "6c", 0, 0, 0.3862], ["Co", "9d", 0.5, 0, 0.5], ["Ac", "3a", 0, 0, 0], ["F", "18h", 0.1193, 0.8807, 0.1402], ["F", "18h", 0.149, 0.851, 0.7157]]}}, "notes_on_the_results": {"notes": ["The crystal's structure is within 0.1 Å of space group R-3m.", "The crystal's relaxation began in space group R-3m with 18 atoms in the primitive cell, and didn't keep that symmetry.", "Through its 3 F, Tl shares corners with 3 Co and 3 Ac. Through its 6 F, Co shares faces with 2 Ac, and corners with 2 Tl and 4 Co (Co–F–Co 142°). Through its 12 F, Ac shares faces with 6 Co, and corners with 6 Tl.", "The magnetic order is undecided, since the lowest states are too close to rank with confidence.", "Occupations of the d shells' natural orbitals, out of 1 for each spin, with U = 2.3 eV on Co: Co, majority 1.00 × 4, 0.99 and minority 1.00, 0.73, 0.14, 0.10, 0.04.", "The electrons with a U may settle in several states, and this is the lowest that a search found in this cell. The orbitals with a U have less symmetry than the starting structure, and the atoms were free to follow.", "Any gap is under 0.05 eV. Its Fermi level lies about 0.3 eV above a gap of about 0.4 eV, with 2 electrons between them for every 18 atoms, and about 0.2 eV below a gap of about 2.6 eV, with 1 hole between them for every 18 atoms.", "With spin–orbit coupling any gap is at most 0.01 eV.", "The crystal comes out as a metal with its U, which suits insulators: a U favours moments, and an order of charges or orbitals that would open a gap can be missed."]}, "run_times": {"relaxation_and_ground_state": ["The learned potential PET-OMat, first guess at the structure, which DFT may not use (18 atoms): 14 s on 4 vCPUs (Intel Xeon).", "Our DFT code, r²SCAN+U single point, 9 runs (18 atoms): from 23 s (3×3×3 k-mesh, spin-polarised, light settings) to 7.6 min (50 k-points, spin-polarised) on 4 vCPUs (Intel Xeon), summing to 20 min.", "Our DFT code, r²SCAN+U single point, 5 runs (spin-polarised, light settings): from 29 s to 2.3 min (both of those: 36 atoms, 32 k-points) on 16 vCPUs (Intel Xeon), summing to 5.8 min.", "Our DFT code, r²SCAN+U search for the lowest filling of the orbitals, 4 runs (18 atoms, spin-polarised, light settings): from 34 s (2×2×2 k-mesh) to 13 min (16 k-points) on 4 vCPUs (Intel Xeon), summing to 27 min.", "Our DFT code, r²SCAN+U relaxation, 7 runs (spin-polarised): from 42 s (18 atoms, 162 k-points, 2 steps) to 4.2 min (18 atoms, 400 k-points, 2 steps) on 16 vCPUs, summing to 19 min.", "Our DFT code, r²SCAN+U single point with band energies, 2 runs (18 atoms, 400 k-points, spin-polarised): 1.7 min (bands at 38 k-points) and 1.9 min (bands at 135 k-points) on 16 vCPUs (Intel Xeon).", "Our DFT code, r²SCAN+U single point with density of states (18 atoms, 4×4×4 k-mesh, 8×8×8 k-mesh for the density of states, spin-polarised): 37 s on 16 vCPUs (Intel Xeon).", "Our DFT code, r²SCAN+U+SOC single point with density of states (18 atoms, 4×4×4 k-mesh, 8×8×8 k-mesh for the density of states): 9.4 min on 16 vCPUs (Intel Xeon).", "Our DFT code, r²SCAN+U+SOC single point with band energies (18 atoms, 4×4×4 k-mesh, bands at 16 k-points): 3.0 min on 16 vCPUs (Intel Xeon).", "Together these used 14 vCPU-hours."]}}